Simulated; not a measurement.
{"formula": "Li2FeOsO6", "space_group": "R3", "property": "band gap", "method": {"name": "HSE06, without phonons or spin–orbit coupling", "program": "dft", "known_error": "In our tests HSE06 and r²SCAN disagreed on which magnets are half-metals, as on Co₂MnSi and Co₂FeSi, and we have no test of one spin's gap against measurement."}, "notes": ["HSE06 exaggerates a metal's splitting of the spins, and can make a half-metal of one that really has no such gap, or no moments.", "The calculation keeps the crystal's symmetry, so it could miss a gap that needs orbitals or charges to order, or atoms to pair.", "Spin–orbit coupling, which is left out, can open a gap in a partly filled 4d or 5d shell.", "An atomic sphere holds only a third to three quarters of a 4d or 5d ion's spin.", "The remaining notes are on the crystal's structure and ground state.", "The magnetic orders were compared without spin–orbit coupling, which is strong on Os, and can change which is lowest.", "r²SCAN+U can choose the wrong magnetic order, or give one to a crystal that really has none."], "caution": "The crystal's structure or ground state is in some doubt; see the notes after the results.", "values": {"band_gap_eV": 0.0, "gap_of_one_spin_eV": 2.43, "sizes_of_the_largest_moments_within_atomic_spheres_μB": {"Fe": 3.92, "Os": 0.43, "O": 0.11}}, "structure": {"cell": {"a": 5.021, "c": 13.36}, "sites": [["Li", "3a", 0, 0, 0], ["Li", "3a", 0, 0, 0.4982], ["Fe", "3a", 0, 0, 0.7138], ["Os", "3a", 0, 0, 0.2093], ["O", "9b", 0.0072, 0.3777, 0.9513], ["O", "9b", 0.0489, 0.6949, 0.7892]], "relaxed_in": "r²SCAN+U (U = 2.5 eV on Fe)", "starting_structure": "a calculated one from the Alexandria database"}, "ground_state": {"method": "r²SCAN+U", "program": "dft", "energy_above_hull_meV_per_atom": 27, "band_gap_eV": 0.0, "band_gap_with_spin_orbit_eV": 0.0, "magnetic_order": "ferrimagnetic"}, "notes_on_the_results": {"notes": ["It is a half-metal in HSE06: the majority spin has a gap of 2.43 eV, with the Fermi level about 1.5 eV above the gap's lower edge.", "In r²SCAN+U it is a half-metal too.", "The remaining notes are on the crystal's structure and ground state.", "The Fe ions lie on a symmetry axis and, by a rough count from the net moment, may have their d level partly filled, and no run started from a Jahn–Teller distortion that alternates from ion to ion. So r²SCAN+U could have missed a gap that needs such a distortion, or an order of the orbitals or charges.", "The crystal comes out as a metal with its U, which suits insulators: a U favours moments, and an order of charges or orbitals that would open a gap can be missed."]}, "run_times": {"this_property": ["HSE06 single point with band energies, 2 runs (10 atoms, 196 k-points, bands at 7 k-points, spin-polarised): 59 s each on 16 vCPUs.", "PBEsol+U single point, 4 runs (10 atoms, 3×3×3 k-mesh, spin-polarised): 3 to 4 s each on 4 vCPUs (AMD EPYC), summing to 13 s.", "PBEsol+U search for the lowest filling of the orbitals (10 atoms, 3×3×3 k-mesh, spin-polarised, light settings): 3 s on 4 vCPUs (AMD EPYC).", "Together these used 33 vCPU-minutes."]}}